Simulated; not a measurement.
{"formula": "Zr2CoNi9", "space_group": "P4/mmm", "property": "magnetic ground state among collinear orders", "method": {"name": "r²SCAN", "program": "dft", "known_error": "On metals of V to Ni other than oxides and halides in our tests, it told rightly whether a magnet has a net moment or is an antiferromagnet in 82 of 96, made strong magnets' net moments 14% too large on average, and gave moments to 13 of 22 that have no magnetic order. Its competing phases and elements may have used any of our builds. Put on one zero, their energies agreed within 0.13 meV per atom in nine of ten, but about one magnetic run in fifty ended in another state."}, "notes": ["The moments are spins alone, and a site's is that within a sphere whose radius is about 0.4 of its atom's shortest bond.", "A label such as Ni1 counts that element's sites, in the structure's order.", "Moments that are too large can reverse the polarisation's sign, as they do in iron.", "r²SCAN puts the magnetic metals Cr, Fe and Co too low in energy beside many of their compounds, so one that has been made can seem unstable, most of all where that element is among its competing phases.", "In our tests r²SCAN made most magnetic metals' net moments too large, a few by over half. A weak moment can be several times too large, and even a large one may not be real."], "caution": "Some of these results are doubtful; see the notes after them.", "structure": {"cell": {"a": 3.667, "c": 10.822}, "sites": [["Zr", "2g", 0, 0, 0.3247], ["Co", "1a", 0, 0, 0], ["Ni", "1c", 0.5, 0.5, 0], ["Ni", "2e", 0, 0.5, 0.5], ["Ni", "2h", 0.5, 0.5, 0.3276], ["Ni", "4i", 0, 0.5, 0.1512]], "relaxed_in": "r²SCAN", "starting_structure": "a calculated one from the Alexandria database"}, "values": {"magnetic_order": "ferromagnetic", "kind_of_order_is_decided_in_this_method": false, "net_moment_μB_per_formula_unit": 4.31, "magnetisation_T": 0.34, "site_moments_μB": {"Co": 2.21, "Ni1": 0.75, "Ni3": 0.04, "Ni4": 0.43}, "spin_polarisation_at_fermi_level_percent": -82, "list_of_orders": [{"order": "parallel spins", "energy_meV_per_magnetic_atom": 0}, {"order": "spins opposed in none of the Co–Co pairs at 3.67 Å and all at 10.82 Å", "energy_meV_per_magnetic_atom": 1.8}, {"order": "spins opposed in 1/4 of the Co–Co pairs at 3.67 Å and none at 10.82 Å", "energy_meV_per_magnetic_atom": 40}, {"order": "spins opposed in half of the Co–Co pairs at 3.67 Å and none at 10.82 Å", "energy_meV_per_magnetic_atom": 90}, {"order": "spins opposed in all of the Co–Co pairs at 3.67 Å and none at 10.82 Å", "energy_meV_per_magnetic_atom": 102}]}, "ground_state": {"method": "r²SCAN", "program": "dft", "energy_above_hull_meV_per_atom": 71}, "notes_on_the_results": {"notes": ["By their coarse meshes of k-points, the list's energies can be several meV off.", "The polarisation is averaged over about 0.1 eV, and is negative since it favours the minority spin.", "The magnetic order is undecided, since the lowest states are too close to rank with confidence. One of them has opposed spins and no net moment, and the values are for another.", "This is the lowest state found from nine collinear starts. The list's distances and energies, per magnetic atom, are from rougher runs with fewer k-points, on the structure relaxed from parallel spins. With the full k-points, and relaxed only where that promised a gain, the best other state lies 1.6 meV per magnetic atom higher. The list leaves out further states, from +91 up. The atoms that count as magnetic here are all of the Co and 1/9 of the Ni."]}}